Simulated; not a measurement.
{"formula": "La2YBi2", "space_group": "P4/mbm", "property": "altermagnetism and spin splitting", "method": {"name": "r²SCAN+rVV10", "program": "dft", "known_error": "Its classing of a given order agreed with a second analysis for all 137 antiferromagnets in our tests, so it is as sure as the calculated order and structure."}, "notes": ["The values leave out spin–orbit coupling."], "caution": "The crystal's structure or ground state is in some doubt; see the notes after the results.", "values": {"is_altermagnet": false, "largest_spin_moment_within_a_sphere_μB": 0.21}, "structure": {"cell": {"a": 8.59, "c": 4.485}, "sites": [["La", "4g", 0.1504, 0.6504, 0], ["Y", "2b", 0, 0, 0.5], ["Bi", "4h", 0.346, 0.846, 0.5]], "relaxed_in": "r²SCAN+rVV10", "starting_structure": "a calculated one from the Alexandria database"}, "ground_state": {"method": "r²SCAN+rVV10", "program": "dft", "energy_above_hull_meV_per_atom": 15, "magnetic_order": "antiferromagnetic"}, "notes_on_the_results": {"notes": ["In the calculated order, spins are parallel out to 4.48 Å, and opposed in half of the La–La pairs at 4.62 Å and in none at 5.78 Å. The real crystal's pattern can be another.", "It isn't an altermagnet, since a translation takes one spin's atoms to the other's, which makes the two spins' bands the same at every k-point. None of the orders that were searched is one.", "The remaining notes are on the crystal's structure and ground state.", "DFT often gives a metal weak moments that the real one lacks, so this one's may not be real."]}}